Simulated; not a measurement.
{"material": "amorphous SiO₂/largely crystalline HfO₂ with an oxide layer of 75% Ce and 25% Al", "family": "dipole layers between amorphous silica and largely crystalline hafnia", "design": {"dopant": "Al", "codopant": "Ce", "share": 75}, "added_cations_1e14_per_cm2": {"Al": 1.81, "Ce": 5.44}, "method": "Learned potentials made this structure. NEP89 quenched the two films, and PET-MAD relaxed them, and then, with every mass set to 25 u, melted the middle of the stack at 5000 K, held it at 3200 K for 4.5 ps, cooled it to 1400 K in 9 ps and then to 100 K, and relaxed it. r²SCAN at 500 eV (PAW, Γ point, dipole correction) then relaxed it for up to 12 steps, towards 0.12 eV/Å. Atoms tagged 0 stayed where the potentials put them, and those tagged 2 moved as one body. The undoped stacks' and crystalline oxides' values were calculated beforehand in the DFT code, with the same PAW files. A threshold shift is the vacuum step of a blank, which is the same stack with a layer of HfO₂, less this stack's.", "check_against_measurements": "This method missed its check: for six elements, differences between mean shifts were 0.32 V off, where 0.25 was allowed and predicting no change gives 0.44. That supports a large change's direction, and not its size. The other quantities are unchecked. Measured with Al alone, in other stacks: +40 mV for each 10¹⁴/cm² (Suarez-Segovia et al., IEEE Electron Device Letters), and +0.12 V for 0.56 nm of its oxide (Zheng et al., IEEE Transactions on Electron Devices, 2022). No measured shift was compared for Ce.", "limits": "There is no silicon channel, gate metal or fixed charge, and the layer was put at the interface by hand. The potentials have no explicit long-range electrostatics. PET-MAD's energies favour large dipoles more than r²SCAN's do, so it probably exaggerates differences between layers. The slab's free faces can set its gap. The melt's height is fixed by an assumed volume for each oxide, which the added thickness mostly repeats.", "note": "This is one small glass. Its step scatters from glass to glass by 0.6 to 1.2 V, depending on the layer, so only the mean of many is a prediction. A state's shares are as the DFT code divides it among the atoms, and another division would give other shares.", "zero_of_the_shifts": "The blank only adds HfO₂ to HfO₂, which should shift nothing, yet its vacuum step lies 0.26 ± 0.05 V from that of the stack with no layer, for an unknown cause. So the zero of these shifts is unsure by about that much, and those from the blank were mostly more negative than the measured ones.", "threshold_shift_of_all_cells_V": {"mean": -0.369, "standard_error": 0.062, "cells": 121, "mean_from_the_stack_with_no_layer": -0.102}, "r2SCAN": {"vacuum_step_hafnia_less_silica_eV": -0.053, "slab_gap_eV": 0.511, "highest_filled_state_shares": {"O": 0.94, "Si": 0.0, "Hf": 0.06, "Ce": 0.0, "Al": 0.0}, "lowest_empty_state_shares": {"O": 0.03, "Si": 0.0, "Hf": 0.0, "Ce": 0.97, "Al": 0.0}, "threshold_shift_V": -1.312, "largest_force_left_eV_per_angstrom": 0.464, "dopants": {"Al": {"effective_coordination_number": 4.51, "oxygen_bond_angstrom": 1.83, "share_of_its_oxygens_on_Si": 0.38, "share_of_its_oxygens_on_Hf": 0.62}, "Ce": {"effective_coordination_number": 4.21, "oxygen_bond_angstrom": 2.174, "share_of_its_oxygens_on_Si": 0.33, "share_of_its_oxygens_on_Hf": 0.52}}, "Si_O_Si_bridges": 41, "oxygens_on_one_Si": 14, "O_O_bonds": 0}, "structure_from_the_learned_potentials": {"cell_angstrom": [10.5, 10.5, 29.0], "elements": "O O O O O Si Si O Si Si Si Si O O O O O O Si O O O Si O Si Si O Si Si O O O O O O Si O O O O Si O O O O Si Si Si O O O Si Si Si O O O O O O O Si O O O Si O O Si Si O O Hf O O O Hf Hf O O O O Hf O O Hf O O Hf O Hf O O O Hf O O O O O Hf Hf O O O O O O O Hf O O O O O O O Hf Hf Hf Hf O O O O O Hf O O Hf Hf O O Hf Hf O O Hf Hf O Hf Hf O O O O O O O O O Ce Ce Ce Ce O Al O O Ce O O O Ce O O Al", "tags": "00011101110100101100001110110011101000110001010010101100001001111000111112211211212111211122221112222112222221121112112221112222221211211211122111111111111111111111111", "positions_angstrom": [[0.65, 7.372, 8.46], [7.923, 1.244, 8.689], [8.606, 9.774, 5.676], [7.717, 4.388, 12.447], [2.406, 0.357, 11.191], [7.378, 7.316, 9.725], [7.054, 9.508, 6.118], [3.802, 3.645, 13.515], [8.09, 2.869, 9.068], [4.277, 3.592, 11.948], [3.577, 5.791, 7.051], [3.152, 10.093, 12.472], [9.646, 9.429, 7.983], [1.666, 3.479, 5.124], [8.878, 7.923, 9.941], [0.365, 2.667, 7.222], [9.192, 6.175, 14.085], [2.263, 6.314, 10.98], [6.63, 6.561, 6.854], [2.725, 1.775, 6.745], [2.504, 6.864, 6.451], [7.392, 6.573, 8.298], [0.056, 3.657, 10.881], [9.357, 3.029, 10.012], [8.071, 2.477, 14.209], [6.426, 0.661, 8.426], [5.582, 0.318, 9.762], [6.798, 4.684, 11.17], [10.016, 9.482, 6.415], [9.395, 3.806, 5.351], [6.908, 3.595, 9.95], [7.295, 6.171, 10.81], [4.584, 9.518, 11.798], [0.58, 0.2, 6.232], [6.077, 8.296, 10.005], [1.262, 1.297, 7.235], [8.175, 3.65, 7.664], [7.003, 2.709, 5.425], [5.06, 2.169, 12.036], [3.227, 3.815, 10.722], [0.353, 3.848, 6.075], [1.536, 0.612, 8.664], [5.041, 6.431, 7.142], [3.367, 0.661, 13.653], [3.737, 4.37, 6.305], [1.384, 3.026, 17.506], [5.783, 1.675, 5.734], [3.136, 2.977, 5.74], [5.289, 4.838, 11.645], [4.432, 2.27, 5.007], [2.114, 8.939, 12.877], [7.929, 3.869, 6.077], [2.424, 5.041, 9.991], [2.058, 10.102, 9.8], [6.676, 9.743, 7.691], [6.801, 7.912, 5.949], [5.627, 1.62, 7.368], [6.175, 0.134, 5.292], [0.607, 2.47, 11.779], [0.434, 5.36, 6.692], [0.163, 8.031, 5.999], [10.176, 8.469, 9.156], [0.727, 9.195, 10.195], [9.123, 9.627, 13.704], [5.985, 0.416, 14.117], [0.928, 6.899, 6.905], [2.892, 5.455, 8.482], [7.207, 5.324, 5.967], [4.887, 9.403, 10.182], [9.078, 4.845, 13.193], [0.962, 4.37, 9.765], [4.901, 4.685, 16.353], [8.597, 2.562, 17.326], [1.559, 0.135, 21.98], [10.303, 8.24, 23.99], [1.328, 9.763, 16.294], [6.842, 8.312, 17.811], [3.306, 1.552, 22.464], [3.082, 6.91, 16.124], [10.359, 1.187, 20.383], [6.808, 0.182, 23.935], [2.187, 4.193, 18.283], [10.304, 6.8, 22.467], [3.286, 9.566, 19.46], [2.007, 2.859, 15.977], [9.986, 7.806, 18.757], [5.055, 7.915, 22.177], [3.391, 1.494, 20.322], [1.637, 0.399, 19.752], [4.434, 1.958, 15.577], [5.056, 9.388, 23.565], [8.566, 5.386, 21.981], [3.305, 0.183, 23.937], [8.552, 7.912, 22.179], [2.442, 0.831, 15.586], [3.879, 10.049, 16.373], [6.475, 2.059, 17.168], [6.802, 8.241, 23.993], [5.055, 2.666, 22.173], [6.807, 5.431, 23.936], [5.056, 4.138, 23.564], [1.388, 5.425, 19.768], [0.67, 0.817, 14.385], [10.308, 5.432, 23.94], [3.306, 5.433, 23.938], [3.306, 8.242, 23.991], [8.566, 0.135, 21.981], [1.558, 5.385, 21.981], [10.308, 0.18, 23.938], [8.543, 6.087, 16.197], [8.38, 2.703, 19.268], [8.556, 2.664, 22.178], [10.341, 6.797, 20.418], [8.281, 9.016, 19.143], [9.513, 7.897, 16.694], [1.555, 7.913, 22.18], [10.358, 3.441, 17.22], [5.728, 0.397, 16.293], [3.304, 6.803, 22.466], [6.803, 6.802, 22.467], [1.556, 9.388, 23.566], [6.932, 6.668, 20.415], [1.219, 6.799, 18.243], [1.682, 1.507, 18.04], [5.06, 0.139, 21.98], [10.307, 2.991, 23.988], [8.556, 9.387, 23.566], [6.804, 2.992, 23.99], [1.558, 2.663, 22.177], [1.558, 4.137, 23.565], [8.562, 0.584, 19.726], [3.308, 2.991, 23.99], [5.78, 10.069, 18.247], [5.245, 5.898, 19.761], [6.805, 1.554, 22.465], [5.131, 7.389, 18.378], [9.154, 0.648, 17.774], [8.559, 4.137, 23.565], [4.879, 0.243, 19.924], [6.712, 1.06, 20.377], [8.359, 4.797, 19.884], [10.307, 1.55, 22.464], [5.057, 5.388, 21.979], [3.265, 6.277, 20.306], [8.65, 10.275, 11.216], [1.783, 5.821, 13.916], [6.511, 2.974, 14.43], [10.308, 4.275, 19.977], [7.237, 9.552, 16.227], [9.265, 3.603, 14.201], [10.157, 4.919, 11.932], [9.633, 9.987, 15.84], [7.179, 10.219, 12.534], [3.127, 4.842, 15.489], [10.4, 0.555, 12.473], [3.435, 9.261, 9.427], [6.079, 3.451, 16.149], [6.378, 4.399, 19.326], [8.695, 6.072, 18.307], [1.058, 6.995, 12.629], [0.681, 9.366, 18.979], [7.712, 4.225, 16.418], [8.5, 1.533, 15.449], [2.827, 8.287, 17.571], [6.909, 6.954, 16.289], [8.261, 1.643, 12.843], [4.882, 1.972, 13.834]]}, "structure_after_r2SCAN": {"cell_angstrom": [10.5, 10.5, 29.0], "elements": "O O O O O Si Si O Si Si Si Si O O O O O O Si O O O Si O Si Si O Si Si O O O O O O Si O O O O Si O O O O Si Si Si O O O Si Si Si O O O O O O O Si O O O Si O O Si Si O O Hf O O O Hf Hf O O O O Hf O O Hf O O Hf O Hf O O O Hf O O O O O Hf Hf O O O O O O O Hf O O O O O O O Hf Hf Hf Hf O O O O O Hf O O Hf Hf O O Hf Hf O O Hf Hf O Hf Hf O O O O O O O O O Ce Ce Ce Ce O Al O O Ce O O O Ce O O Al", "tags": "00011101110100101100001110110011101000110001010010101100001001111000111112211211212111211122221112222112222221121112112221112222221211211211122111111111111111111111111", "positions_angstrom": [[0.65, 7.372, 8.46], [7.923, 1.244, 8.689], [8.606, 9.774, 5.676], [7.932, 4.153, 12.346], [2.492, 0.296, 11.188], [7.414, 7.272, 9.744], [7.054, 9.508, 6.118], [3.738, 3.831, 13.534], [8.086, 2.868, 9.063], [4.368, 3.632, 12.058], [3.577, 5.791, 7.051], [3.215, 9.956, 12.421], [9.646, 9.429, 7.983], [1.666, 3.479, 5.124], [8.918, 7.855, 9.864], [0.365, 2.667, 7.222], [9.379, 5.772, 14.107], [2.101, 6.222, 10.996], [6.63, 6.561, 6.854], [2.725, 1.775, 6.745], [2.504, 6.864, 6.451], [7.392, 6.573, 8.298], [0.16, 3.408, 10.836], [9.374, 3.056, 9.954], [8.291, 2.022, 14.193], [6.426, 0.661, 8.426], [5.569, 0.284, 9.74], [6.912, 4.622, 11.205], [10.016, 9.482, 6.415], [9.395, 3.806, 5.351], [6.895, 3.577, 9.941], [7.401, 6.122, 10.848], [4.594, 9.337, 11.772], [0.58, 0.2, 6.232], [6.098, 8.221, 9.975], [1.262, 1.297, 7.235], [8.175, 3.65, 7.664], [7.003, 2.709, 5.425], [5.04, 2.16, 12.114], [3.432, 3.916, 10.753], [0.353, 3.848, 6.075], [1.536, 0.612, 8.664], [5.041, 6.431, 7.142], [3.548, 0.444, 13.651], [3.737, 4.37, 6.305], [1.587, 2.766, 17.48], [5.783, 1.675, 5.734], [3.136, 2.977, 5.74], [5.48, 4.815, 11.861], [4.432, 2.27, 5.007], [2.075, 8.891, 12.808], [7.929, 3.869, 6.077], [2.467, 4.988, 10.004], [2.105, 10.091, 9.777], [6.676, 9.743, 7.691], [6.801, 7.912, 5.949], [5.627, 1.62, 7.368], [6.175, 0.134, 5.292], [0.534, 2.072, 11.621], [0.434, 5.36, 6.692], [0.163, 8.031, 5.999], [10.194, 8.468, 9.146], [0.732, 9.228, 10.178], [9.788, 8.972, 14.015], [6.1, 0.028, 14.135], [0.928, 6.899, 6.905], [2.892, 5.455, 8.482], [7.207, 5.324, 5.967], [4.937, 9.348, 10.172], [9.271, 4.467, 13.166], [1.149, 4.078, 9.766], [5.116, 4.443, 16.291], [8.75, 2.308, 17.334], [1.883, -0.142, 21.987], [10.627, 7.963, 23.997], [1.724, 9.464, 16.275], [7.141, 8.039, 17.78], [3.63, 1.275, 22.47], [3.558, 6.776, 16.146], [10.676, 0.896, 20.389], [7.132, -0.095, 23.942], [2.411, 3.918, 18.253], [10.628, 6.523, 22.474], [3.612, 9.311, 19.512], [2.261, 2.623, 15.977], [10.313, 7.494, 18.749], [5.379, 7.638, 22.183], [3.695, 1.239, 20.299], [1.928, 0.133, 19.759], [4.756, 1.809, 15.468], [5.38, 9.111, 23.572], [8.891, 5.11, 21.988], [3.63, -0.094, 23.943], [8.876, 7.636, 22.186], [2.711, 0.641, 15.59], [4.153, 9.954, 16.463], [6.645, 1.844, 17.192], [7.126, 7.964, 24.0], [5.379, 2.389, 22.18], [7.131, 5.154, 23.942], [5.38, 3.861, 23.571], [1.718, 5.144, 19.785], [0.864, 0.598, 14.487], [10.632, 5.154, 23.947], [3.63, 5.156, 23.945], [3.63, 7.966, 23.998], [8.891, -0.142, 21.988], [1.882, 5.108, 21.988], [10.632, -0.096, 23.945], [8.823, 5.727, 16.242], [8.702, 2.424, 19.286], [8.88, 2.387, 22.185], [10.669, 6.499, 20.413], [8.608, 8.721, 19.091], [9.799, 7.578, 16.721], [1.879, 7.636, 22.187], [10.553, 3.166, 17.168], [6.004, 0.162, 16.298], [3.628, 6.526, 22.472], [7.127, 6.525, 22.474], [1.88, 9.111, 23.573], [7.255, 6.404, 20.414], [1.572, 6.528, 18.239], [1.885, 1.235, 18.006], [5.384, -0.138, 21.987], [10.632, 2.714, 23.994], [8.88, 9.11, 23.572], [7.128, 2.715, 23.996], [1.882, 2.386, 22.183], [1.882, 3.86, 23.572], [8.877, 0.299, 19.759], [3.632, 2.714, 23.997], [6.108, 9.789, 18.22], [5.595, 5.59, 19.797], [7.129, 1.277, 22.472], [5.471, 7.12, 18.408], [9.368, 0.414, 17.799], [8.883, 3.86, 23.572], [5.204, 0.022, 19.93], [7.027, 0.791, 20.378], [8.735, 4.469, 19.935], [10.631, 1.273, 22.471], [5.381, 5.111, 21.986], [3.589, 6.0, 20.277], [8.668, 9.38, 11.787], [1.842, 5.908, 14.102], [6.766, 2.604, 14.309], [10.658, 3.964, 20.024], [7.442, 9.218, 16.055], [9.482, 3.13, 14.04], [10.416, 4.616, 11.985], [10.123, 9.703, 16.062], [7.604, 9.191, 13.411], [3.298, 4.713, 15.515], [10.558, 0.192, 12.574], [3.466, 9.236, 9.391], [6.199, 3.133, 16.026], [6.732, 4.105, 19.359], [9.061, 5.698, 18.308], [0.995, 6.894, 12.756], [0.972, 9.116, 18.902], [7.914, 3.906, 16.285], [8.646, 1.167, 15.515], [3.225, 8.011, 17.68], [7.224, 6.656, 16.301], [8.442, 0.952, 12.989], [5.2, 1.564, 13.748]]}, "run_times": ["melt and quench of 2 cells with the learned potential PET-MAD, 64 runs (167 atoms): 2,063 to 5,557 s each on 4 vCPUs (AMD EPYC, Intel Xeon).", "r²SCAN relaxation, 128 runs (167 atoms): 404 to 10,695 s each on 16 vCPUs (AMD EPYC, Intel Xeon).", "HSE06 single point, 3 runs (167 atoms): 471 to 1,102 s each on 16 vCPUs (AMD EPYC, Intel Xeon)."]}